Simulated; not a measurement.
{"formula": "K2Zr(AsO4)2", "space_group": "P-3", "property": "relaxed structure and formation energy", "method": {"name": "r²SCAN", "program": "dft", "known_error": "On oxides and halides in our tests, it missed measured formation enthalpies by 0.07 eV per atom and volumes by 1% on average. Its competing phases and elements may have used any of our builds. Put on one zero, their energies agreed within 0.13 meV per atom in nine of ten, but about one magnetic run in fifty ended in another state."}, "notes": ["A learned potential took the relaxation's first steps, and DFT finished it. No distortion of lower symmetry was looked for, except any that an order of spins or orbitals brings, so the crystal may be unstable against one.", "The hull is built from a list of measured and predicted phases of these elements, in the same method. Most of those were relaxed by a learned potential and then loosely by DFT, which in a few left the potential's cell as it was.", "In our tests the cohesive energies of 22 transition metals missed by 0.4 eV per atom on average, and a compound carries its elements' errors in proportion.", "A label such as O1 counts that element's sites, in the structure's order.", "The formation energy is relative to bcc K, ω-Zr (lower in r²SCAN than its usual form), black As (not its usual form) and O₂ molecules.", "Our list of phases has no other structure of this formula, so none was compared.", "The gap in r²SCAN is typically 20 to 30% too narrow, by our tests."], "values": {"formation_energy_eV_per_atom": -2.183, "energy_above_hull_meV_per_atom": 0, "cohesive_energy_eV_per_atom": 4.94, "band_gap_eV": 5.06, "gap_is_direct": false, "least_direct_gap_eV": 5.1, "density_g_per_cm3": 3.3, "volume_Å3_per_atom": 17.31, "magnetic_order": "none", "dimensions_of_bonding": 3, "is_polar": false, "nearest_neighbours_Å": {"As–O": 1.66, "Zr–O": 2.09, "K–O": 2.6}, "neighbours": {"K": "7 O (1 at 2.60, 3 at 2.88 and 3 at 3.05 Å)", "Zr": "6 O at 2.09 Å [ZrO₆ octahedron]", "As": "4 O (1 at 1.66 and 3 at 1.69 Å) [AsO₄ tetrahedron]", "O1": "1 As at 1.66 Å and 4 K (1 at 2.60 and 3 at 3.05 Å)", "O2": "1 As at 1.69 Å, 1 Zr at 2.09 Å (As–O–Zr 138°) and 1 K at 2.88 Å"}, "shortest_distances_of_other_pairs_Å": {"K–As": 3.39}, "lowest_mixture_of_other_formulas": [{"formula": "K5As3O10", "space_group": "P2_12_12_1", "share_of_atoms": 0.346, "formation_energy_eV_per_atom": -1.796, "structure_is_from": "the Materials Project"}, {"formula": "KZr2(AsO4)3", "space_group": "R-3c", "share_of_atoms": 0.346, "formation_energy_eV_per_atom": -2.287, "structure_is_from": "the Materials Project"}, {"formula": "KZrO(AsO4)", "space_group": "Pna2_1", "share_of_atoms": 0.308, "formation_energy_eV_per_atom": -2.482, "structure_is_by_analogy": true}], "energy_above_that_mixture_meV_per_atom": -6}, "structure": {"cell": {"a": 5.281, "c": 9.32}, "sites": [["K", "2d", "1/3", "2/3", 0.3518], ["Zr", "1a", 0, 0, 0], ["As", "2d", "1/3", "2/3", 0.8084], ["O", "2d", "1/3", "2/3", 0.6304], ["O", "6g", 0.0546, 0.3447, 0.8687]], "relaxed_in": "r²SCAN", "before_relaxation": {"source": "a calculated one, made by putting other elements into a structure from the Materials Project or the Crystallography Open Database and relaxing it with the learned potential PET-OMat", "space_group": "P-3", "cell": {"a": 5.386, "c": 9.405}, "sites": [["K", "2d", "1/3", "2/3", 0.3505], ["Zr", "1a", 0, 0, 0], ["As", "2d", "1/3", "2/3", 0.8085], ["O", "2d", "1/3", "2/3", 0.6288], ["O", "6g", 0.0594, 0.3414, 0.8688]]}}, "notes_on_the_results": {"notes": ["Through its 6 O, Zr shares corners with 6 As. Through its 4 O, As shares corners with 3 Zr. That count leaves out K.", "The relaxed crystal is itself among the listed phases, one from OQMD.", "No moments survive from a start with parallel spins.", "The band gap is indirect, from a point near k = (0.19, −0.08, 0.22) to M. The least direct gap lies at L. Here k is in the reciprocal axes of the conventional cell."]}, "run_times": {"relaxation_and_ground_state": ["The learned potential PET-MAD, first guess at the structure, which DFT may not use (13 atoms): 7 s on 4 vCPUs (AMD EPYC).", "r²SCAN single point, 2 runs (13 atoms): 9 s (196 k-points) and 13 s (48 k-points, spin-polarised) on 4 vCPUs.", "r²SCAN relaxation (13 atoms, 48 k-points, 6 steps): 18 s on 4 vCPUs (Intel Xeon).", "r²SCAN single point with band energies, 3 runs (13 atoms, 48 k-points): from 12 s (bands at 19 k-points) to 23 s (bands at 53 k-points) on 4 vCPUs (Intel Xeon), summing to 48 s.", "Together these used 6.3 vCPU-minutes."]}}